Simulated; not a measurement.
{"defect": "F in place of O", "place": "9.7 Å from the electrode's outer plane at interface 1, in the monoclinic HfO₂", "stack": "monoclinic HfO₂(010) between Pt(111) electrodes", "series": ["F in place of O, in a stack of monoclinic HfO₂(010) between Pt(111) electrodes, by its depth", "Impurities in place of O in the middle of the oxide, in a stack of monoclinic HfO₂(010) between Pt(111) electrodes, by the element", "F in place of O in the middle of the oxide, for monoclinic HfO₂ between electrodes, by the electrode"], "model": "The clean cell has 248 atoms and an area of 107 Å², with sides of 11.0 and 10.2 Å. It repeats the electrode and the oxide with no vacuum, so it's a shorted capacitor with two interfaces, whose outer planes of metal are 21.2 Å apart. The electrode is 5 atomic planes of fcc Pt(111). It's strained by +2.0% and −2.7% in the plane, to fit the oxide, which has r²SCAN's lattice. The oxide has its exact formula, with no further oxygen for the electrode. From interface 1 to 2, its planes of 8 cations have 8, 16, 16, 16, 16, 16, 16 and 8 O atoms before, between and after them. The learned potential PET-MAD annealed its faces from 2200 K, with springs that kept the electrode whole and the layers from mixing. r²SCAN took the lowest of 3 such stacks, tried 28 local disturbances on it (none of the last round lowered it by over 0.06 eV), and relaxed its atoms and period. It is one model, and a real interface has many structures.", "method": "Plane-wave PAW DFT, with waves that fade out about a cutoff of 510 eV and end at 561, a shifted 2×2×1 k-mesh and 0.2 eV of Gaussian smearing, extrapolated to none. The meta-GGA r²SCAN and the screened hybrid HSE06 each relaxed all the atoms, and the meta-GGA LAK is a single point on r²SCAN's structures. Each functional's last run had a search for lower electronic states, and a free spin unless a note says otherwise. A hybrid gives the oxide the widest gap of these, and is the least suited to the metal. The learned potential PET-MAD relaxed 12 starts at this site. r²SCAN relaxed 1 of the resulting forms, and then the lowest with its ions moved as for a higher and a lower charge. HSE06 began from r²SCAN's lowest, from any near rival of another charge, and with those moves if a level lay near the Fermi level. Before r²SCAN's lowest form was chosen, another learned potential relaxed 64 distortions of the best so far, which gave no new form to try. The lattice is the clean stack's. Every formation energy includes r²SCAN's step to a 4×4×1 mesh, which is +0.01 eV. The oxide's band edges are its bulk's in the same functional, lined up by the potential at its inner atoms. The cell is neutral, so any charge on the defect comes from the electrodes, whose Fermi level sets it. Every value is for this cell's 9.4 × 10¹³ defects per cm², with no correction to a lone defect. Inside the oxide that density favours smaller charges, lowers a positive defect's levels and raises a negative one's. No value has vibrations or temperature.", "known_errors": "Against 10 measured barriers for electrons, in stacks with stoichiometric interfaces, HSE06 was 1.34 eV off on average (42% of their size), mostly too low. That failed our check, as it did no better between like cases than predicting no change. Against 8 measured barriers for electrons, in stacks with oxidised interfaces, HSE06 was 0.80 eV off on average (25% of their size), mostly too low. That failed our check, as it did no better between like cases than predicting no change. A defect's shift of the barrier had the measured sign in 9 of 9 cases in HSE06, as a median over sites, though 7 of those medians were under 0.1 eV. No formation energy or size of a shift was checked. Where this model's barriers differ from a real gate's, a defect inside the oxide can take another charge there, and its energy differs by about its charge times that. In r²SCAN, doubling the cell's area (at one k-point) lowered the formation energies of charged defects inside the oxide by 0.07 to 0.21 eV in HfO₂ (four cases, averaging 3.5% of their mean size) and by 0.4 to 0.5 eV in SiO₂ (three, 23%). It moved two in amorphous Al₂O₃ by −0.1 and +0.7 eV, the second of which had rebuilt the small cell's glass, and two at an interface by up to 0.06 eV. A harder search, from other random starts, agreed within 0.02 eV in 22 of 23 sampled cases, and lowered one O vacancy in a glass by 1.4 eV (23%). Both used only PET-MAD. Further starts from another learned potential lowered 5 of 50 cases by over 0.1 eV, by a median of 0.4 eV (19%) and up to 4.8, and the method says whether this case had those. No search annealed, so a lower form can still be missed, above all in a glass.", "notes": ["With a free spin HSE06 makes a false magnet of this electrode (0.34 μB on its average atom), so its values here have no spin.", "With a free spin LAK makes a false magnet of this electrode (0.29 μB on its average atom), so its values here have no spin."], "conventions": "A formation energy exchanges atoms with F₂ molecules and O₂ molecules. Edges and peaks count from the Fermi level, and the near atoms' places from the defect, with z rising through the oxide from interface 1 to 2. The barrier runs from the Fermi level to the oxide's conduction edge, and HSE06's is for its own relaxed stack. The bands' shift fades towards a far electrode because the two are shorted. A peak is one in the density of Kohn–Sham states on the oxide's atoms near the defect, between −5 and +2.8 eV, and isn't a charge transition level. An orbital of both spins that lay wholly on those atoms would count as two states. The defect's charge state counts from the clean site, and is inferred from the count of electrons, the spin and the electrode's gain of Bader electrons, where those agree. Other charge states are given if they were found within 0.7 eV in r²SCAN, or 0.35 in HSE06. The electrode's gain is a tenth to four fifths of the charge, since the oxide's polarisation offsets part of it, and its outer layer can take part.", "the_site_in_the_clean_stack_in_r²SCAN": [{"atom": "O158", "bonds_angstrom": ["Hf 2.04", "Hf 2.05", "Hf 2.15"], "bader_charge": -1.34}], "formation_energy_eV": {"HSE06": -0.51, "LAK": -0.56, "r²SCAN": -0.44}, "inferred_charge_state": {"HSE06": "+1", "LAK": "+1", "r²SCAN": "+1"}, "electron_barrier_of_the_clean_interface_eV": {"HSE06": 2.65, "LAK": 2.38, "r²SCAN": 2.26}, "agreement_of_the_functionals": {"formation_energy": "the same sign in all, with a spread of 0.12 eV, or 24% of its mean size"}, "relaxed_structure": {"HSE06": {"bonds_angstrom": {"F249": {"Hf165": 2.16, "Hf142": 2.19, "Hf164": 2.3}}, "largest_move_of_a_host_atom_angstrom": {"within 5 Å": 0.15, "beyond": 0.08}, "near_atoms_angstrom": {"F249": [0.0, 0.0, 0.0], "Hf165": [0.79, 1.61, 1.19], "Hf142": [0.31, -1.49, -1.58], "Hf164": [-2.17, -0.18, 0.75], "O151": [-1.59, -1.87, -0.43], "O171": [-1.24, 1.33, 1.79], "O146": [2.27, -1.25, -0.81], "O147": [-2.42, 1.14, -0.76], "O182": [1.05, 0.16, 2.6], "O134": [1.08, 0.08, -2.6], "O153": [2.26, 1.68, -0.35], "O149": [-0.08, 2.9, -0.36], "O178": [-1.28, -1.56, 2.25], "O155": [0.71, -3.2, -0.35], "O130": [-1.26, -1.62, -2.96], "Hf139": [-1.61, 2.66, -1.87], "Hf167": [-0.84, -3.36, 1.14]}}, "r²SCAN": {"bonds_angstrom": {"F249": {"Hf165": 2.16, "Hf142": 2.19, "Hf164": 2.3}}, "largest_move_of_a_host_atom_angstrom": {"within 5 Å": 0.15, "beyond": 0.06}}}, "electrons": {"HSE06": {"oxide_edges_nearest_the_defect_in_the_clean_stack_eV": {"valence": -3.09, "conduction": 2.59}, "those_edges_as_the_layer_of_defects_shifts_them_eV": {"valence": -3.44, "conduction": 2.24}, "peaks_that_it_adds_in_that_gap": "none found", "bader_electrons_gained_by_the_electrode": 0.4, "bader_charges": {"F249": -0.82, "Hf165": 2.77, "Hf142": 2.79, "Hf164": 2.77}, "their_changes_from_the_clean_stack": {"Hf165": 0.0, "Hf142": 0.01, "Hf164": 0.0}, "shift_of_the_oxide's_bands_eV_by_distance_from_that_interface": {"4 Å": -0.17, "7 Å": -0.29, "11 Å": -0.34, "14 Å": -0.26, "17 Å": -0.15}}, "LAK": {"oxide_edges_nearest_the_defect_in_the_clean_stack_eV": {"valence": -2.49, "conduction": 2.32}, "those_edges_as_the_layer_of_defects_shifts_them_eV": {"valence": -2.81, "conduction": 1.99}, "peaks_that_it_adds_in_that_gap": "none found", "bader_electrons_gained_by_the_electrode": 0.41, "bader_charges": {"F249": -0.82, "Hf165": 2.78, "Hf142": 2.79, "Hf164": 2.78}, "their_changes_from_the_clean_stack": {"Hf165": 0.0, "Hf142": 0.01, "Hf164": 0.0}, "shift_of_the_oxide's_bands_eV_by_distance_from_that_interface": {"4 Å": -0.16, "7 Å": -0.28, "11 Å": -0.31, "14 Å": -0.24, "17 Å": -0.13}}, "r²SCAN": {"oxide_edges_nearest_the_defect_in_the_clean_stack_eV": {"valence": -2.39, "conduction": 2.19}, "those_edges_as_the_layer_of_defects_shifts_them_eV": {"valence": -2.7, "conduction": 1.88}, "peaks_that_it_adds_in_that_gap": "none found", "bader_electrons_gained_by_the_electrode": 0.39, "bader_charges": {"F249": -0.81, "Hf165": 2.73, "Hf142": 2.74, "Hf164": 2.73}, "their_changes_from_the_clean_stack": {"Hf165": 0.0, "Hf142": 0.01, "Hf164": 0.0}, "spin_on_the_near_atoms_muB": 0.0, "shift_of_the_oxide's_bands_eV_by_distance_from_that_interface": {"4 Å": -0.16, "7 Å": -0.27, "11 Å": -0.3, "14 Å": -0.23, "17 Å": -0.13}}}, "run_times": ["search of the defect's forms with the learned potential PET-MAD (248 atoms): 141 s on 16 vCPUs (AMD EPYC).", "relaxation with r²SCAN (248 atoms): 144 s on 16 vCPUs (AMD EPYC).", "single point with r²SCAN, 3 runs (248 atoms): 320 to 2,127 s each on 32 vCPUs (AMD EPYC, AMD EPYC 9755).", "relaxation with r²SCAN, 3 runs (248 atoms): 839 to 1,500 s each on 32 vCPUs (AMD EPYC 9755).", "relaxations with a learned potential, and not DFT (248 atoms): 9 s on one shared H100.", "single point with r²SCAN (248 atoms): 26 s on one H100.", "single point with HSE06, 3 runs (248 atoms): 94 to 614 s each on one H200.", "relaxation with HSE06 (248 atoms): 46 s on one H200.", "relaxation with HSE06 (248 atoms): 44 s on one H100.", "single point with HSE06 (248 atoms): 108 s on one H100.", "single point with LAK (248 atoms): 2,996 s on 32 vCPUs (AMD EPYC).", "single point with LAK (248 atoms): 590 s on 16 vCPUs (AMD EPYC).", "single point with LAK (248 atoms): 26 s on one H100."]}